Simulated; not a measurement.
{"formula": "BaSrS2", "space_group": "R3m", "property": "refractive index and optical absorption", "method": {"name": "r²SCAN+rVV10 by independent particles, moved to HSE06's gap, without excitons, local fields, phonons or spin–orbit coupling", "program": "dft", "known_error": "In our tests on 54 crystals with direct gaps over 1.2 eV, it missed the refractive index measured below the gap by 3% on average, while Abbe numbers were about a quarter too high, and absorption near the edge was often only half the measured."}, "notes": ["The onsets share the error of HSE06's gap. In our tests on 150 semiconductors to which it gave 1 to 4 eV, HSE06 missed the measured gap by 0.3 eV on average, and was up to about 1 eV too narrow in ionic ones.", "Coordinates of k are in the reciprocal axes of the conventional cell.", "The remaining notes are on the crystal's structure and ground state.", "The gap in r²SCAN+rVV10 is typically 20 to 30% too narrow, by our tests."], "caution": "The crystal's structure or ground state is in some doubt; see the notes after the results.", "structure": {"cell": {"a": 4.28, "c": 22.439}, "sites": [["Ba", "3a", 0, 0, 0], ["Sr", "3a", 0, 0, 0.169], ["S", "3a", 0, 0, 0.5796], ["S", "3a", 0, 0, 0.7566]], "relaxed_in": "r²SCAN+rVV10", "starting_structure": "a calculated one from the Alexandria database"}, "values": {"refractive_index_at_long_wavelengths": 2.1, "electronic_permittivity": 4.43, "refractive_index_at_589_nm": 2.19, "refractive_index_at_589_nm_by_polarisation": {"across c": 2.17, "along c": 2.23}, "birefringence_at_long_wavelengths": 0.052, "birefringence_at_589_nm": 0.065, "abbe_number": 18, "onset_of_direct_absorption_at_1_per_μm_eV": 3.75, "onset_above_band_gap_eV": 0.43, "onset_of_direct_absorption_at_10_per_μm_eV": 4.01, "direct_absorption_at_589_nm_per_μm": 0, "efficiency_of_an_ideal_solar_cell_0.5_μm_thick_by_direct_absorption_percent": 0.3}, "ground_state": {"method": "r²SCAN+rVV10", "program": "dft", "energy_above_hull_meV_per_atom": 85, "magnetic_order": "none"}, "notes_on_the_results": {"notes": ["Every transition is moved up by 0.66 eV, which makes the least direct gap 3.74 eV, as in HSE06. The band gap in HSE06 is 3.32 eV, and without phonons nothing is absorbed between the two.", "The transition across r²SCAN+rVV10's least direct gap, at the zone-boundary point k = (0, 0.5, 1), is allowed: its Kane energy 2|p|²/m is 1.04 eV, as a mean over polarisations (1.6 across c and 0.00 along c).", "Some polarisation reaches 1 per μm at 3.74 eV, and at 3.91 eV all of them do, a spread of 0.16 eV. By axis, it is first reached at 3.74 eV across c and 3.91 eV along c.", "Up to 11 eV, the mean ε₂, smoothed by 0.1 eV, has peaks of 3.1 at 4.4 eV, 6.5 at 6.1 eV and 7.2 at 7.6 eV.", "The remaining notes are on the crystal's structure and ground state.", "Another structure of this formula, one from Alexandria in space group R-3m, lies 72 meV per atom below the crystal."]}, "run_times": {"this_property": ["HSE06 single point with band energies (4 atoms, 81 k-points, bands at 3 k-points): 12 s on 16 vCPUs (Intel Xeon).", "r²SCAN+rVV10 single point with independent-particle optics (4 atoms, 196 k-points, 48 bands, k·p interpolation between the k-points): 19 s on 4 vCPUs (Intel Xeon).", "r²SCAN+rVV10 single point with independent-particle optics (4 atoms, 196 k-points, 1 k-point for the optics, 20 empty bands): 13 s on 4 vCPUs (Intel Xeon).", "Together these used 5.3 vCPU-minutes."]}}